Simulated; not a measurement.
{"formula": "Ba4SrAl5Ge", "space_group": "P-6m2", "property": "optical response and colour of a metal", "method": {"name": "r²SCAN", "program": "dft", "known_error": "In our tests on 21 metals, its reflectance near 633 nm missed the measured one by 4 percentage points in the median, but by 19 to 28 in copper, TiN and AuAl₂, and in an earlier test by 38 in VN."}, "notes": ["The spectrum is that of independent particles, without local fields or spin–orbit coupling. The free electrons' damping isn't calculated, but taken as 0.1 eV. The transitions between bands are smeared by 0.1 eV, and their lifetimes, which would smooth peaks and dips, are left out.", "A reflectance is a flat surface's at normal incidence, and the colour is that of its mirror reflection in daylight. They and ε are means over polarisations. The film is free-standing and has that mean ε, and the sunlight is AM1.5G. The sphere is far smaller than the wavelength, and a value for a range is a mean over photon energy. The dip is the lowest clear local minimum from 390 to 750 nm, and its place is only rough.", "The lowest plasmon is taken as the first energy at which ε₁ rises through zero with an ε₂ under 2, or under 5 if that zero is sharp. The strongest peak of energy loss can lie far higher. Over 8 eV ε₁ often grazes zero, so the plasmon can be many eV wide, and another zero could have counted. Its energy hasn't been tested against measurement."], "structure": {"cell": {"a": 5.95, "c": 10.991}, "sites": [["Ba", "2g", 0, 0, 0.3191], ["Ba", "2h", "1/3", "2/3", 0.1966], ["Sr", "1e", "2/3", "1/3", 0], ["Al", "2i", "2/3", "1/3", 0.319], ["Al", "3k", 0.4905, 0.5095, 0.5], ["Ge", "1a", 0, 0, 0]], "relaxed_in": "r²SCAN", "starting_structure": "a calculated one from the Open Quantum Materials Database"}, "values": {"unscreened_plasma_energy_of_free_electrons_eV": 2.17, "least_unscreened_plasma_energy_over_polarisations_eV": 1.75, "polarisation_of_plasmon_and_onset": "across c", "lowest_plasmon_eV": 10.22, "interband_onset_eV": null, "reflectance_percent": {"450 nm": 47, "550 nm": 52, "633 nm": 53, "650 nm": 53}, "permittivity_at_633_nm": {"ε1": 1.5, "ε2": 21}, "dip_in_reflectance": {"wavelength_nm": 460, "reflectance_percent": 47}, "interband_ε2": {"0.5 eV": 13, "0.75 eV": 17, "1 eV": 30, "1.25 eV": 27, "1.5 eV": 23, "2 eV": 21, "3 eV": 14, "5 eV": 4.3}, "colour_CIELAB": {"L*": 77, "a*": 0, "b*": 4, "C*": 4}, "sunlight_absorbed_by_an_opaque_piece_percent": 48, "daylight_through_a_10_nm_film_percent": 25, "width_of_hyperbolic_range_eV": 0.0, "absorption_of_a_small_sphere_in_water_um2_per_um3": {"400 to 700 nm": 16, "700 to 1350 nm": 4.6}, "mean_interband_ε2_from_800_to_2500_nm": 23}, "ground_state": {"method": "r²SCAN", "program": "dft", "energy_above_hull_meV_per_atom": 13, "magnetic_order": "none"}, "notes_on_the_results": {"notes": ["The free electrons' plasma energy is 2.17 eV (2.4 across c and 1.8 along c). The plasmon is given for light polarised across c, where the crystal conducts best. That polarisation's ε₁ first rises through zero at 0.39 eV, but with an ε₂ of 26 that is too damped to count as a plasmon. The lowest zero that is sharp, or has little loss, is the plasmon at 10.22 eV.", "Up to 8 eV, the mean ε₂ of the transitions between bands has a local peak of 30 at 1.0 eV. For light polarised across c, the ε₂ of the transitions between bands is already over 1 at 0.3 eV, the lowest energy that is looked at, so no onset is given. A clear window, in which it stays under 1 just above the plasmon, is looked for only where the plasmon lies under 5 eV.", "At 633 nm, depending on the polarisation, it reflects 54% across c and 51% along c, a contrast of 3 points.", "The absorption of a small sphere of it in water has no strong, clear peak between 0.5 and 5 eV, but rises to 123 μm² per μm³ by 5 eV. The sphere's plasmon needs ε₁ near −3.5 and a small ε₂.", "From 2.05 eV to 2.62 eV, ε₁ is negative for one polarisation and positive for another, and that is the widest of several such stretches. But to count as hyperbolic it has to be larger in size than ε₂ in both, and no such range is 0.05 eV wide. Within that stretch it comes nearest at 2.42 eV, where ε is −3.6 + 15i across c and 3.6 + 15i along c."]}, "run_times": {"this_property": ["r²SCAN single point with independent-particle optics (11 atoms, 256 k-points, 156 bands, k·p interpolation between the k-points): 1.9 min on 4 vCPUs (AMD EPYC)."]}}